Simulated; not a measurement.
{"formula": "FePd5Zn4", "space_group": "P4/mmm", "property": "relaxed structure and formation energy", "method": {"name": "r²SCAN", "program": "dft", "known_error": "On magnetic metals in our tests, it missed measured formation enthalpies by 0.08 eV per atom and volumes by 2% on average. Its competing phases and elements may have used any of our builds. Put on one zero, their energies agreed within 0.13 meV per atom in nine of ten, but about one magnetic run in fifty ended in another state."}, "notes": ["A learned potential took the relaxation's first steps, and DFT finished it. No distortion of lower symmetry was looked for, except any that an order of spins or orbitals brings, so the crystal may be unstable against one.", "The hull is built from a list of measured and predicted phases of these elements, in the same method. Most of those were relaxed by a learned potential and then loosely by DFT, which in a few left the potential's cell as it was.", "In our tests the cohesive energies of 22 transition metals missed by 0.4 eV per atom on average, and a compound carries its elements' errors in proportion.", "The states at the Fermi level are averaged over about 0.1 eV.", "A label such as Pd1 counts that element's sites, in the structure's order.", "The formation energy is relative to ferromagnetic bcc Fe, fcc Pd (ferromagnetic in r²SCAN, unlike the real metal; the moments lower that metal by about 10 meV per Pd atom) and hcp Zn.", "Our list of phases has no other structure of this formula, so none was compared.", "r²SCAN puts the magnetic metals Cr, Fe and Co too low in energy beside many of their compounds, so one that has been made can seem unstable, most of all where that element is among its competing phases. In our tests, the formation energies of CoSb, Co₂P, Zr₂Co, HfCo₂, FeGe, FeSi and Cr₃Si lay about 0.1 to 0.2 eV per atom above measured ones, but those of Pt's alloys with Cr or Fe (CrPt₃, FePt, FePt₃ and Fe₃Pt) lay about as far below.", "r²SCAN can give a metal moments that are too large, or that the real one lacks, and can choose the wrong order."], "caution": "Some of these results are doubtful; see the notes after them.", "values": {"formation_energy_eV_per_atom": -0.489, "energy_above_hull_meV_per_atom": 14, "cohesive_energy_eV_per_atom": 3.59, "band_gap_eV": 0.0, "states_at_fermi_level_per_eV_per_atom": 0.31, "unenhanced_sommerfeld_coefficient_mJ_per_K2_per_mol_of_atoms": 0.73, "density_g_per_cm3": 10.12, "volume_Å3_per_atom": 13.93, "magnetic_order": "ferromagnetic", "kind_of_order_is_decided_in_this_method": false, "net_moment_μB_per_formula_unit": 3.66, "dimensions_of_bonding": 3, "is_polar": false, "nearest_neighbours_Å": {"Fe–Pd": 2.64, "Pd–Zn": 2.64}, "neighbours": {"Fe": "8 Pd at 2.64 Å and 4 Fe at 2.88 Å [cuboctahedron]", "Pd1": "8 Zn at 2.64 Å and 4 Pd at 2.88 Å [cuboctahedron]", "Pd2": "4 Fe at 2.64 Å, 4 Zn at 2.64 Å and 4 Pd at 2.88 Å [cuboctahedron]", "Pd3": "8 Zn at 2.64 Å and 4 Pd at 2.88 Å [cuboctahedron]", "Zn1": "8 Pd at 2.64 Å and 4 Zn at 2.88 Å [cuboctahedron]", "Zn2": "8 Pd at 2.64 Å and 4 Zn at 2.88 Å [cuboctahedron]"}, "shortest_distances_of_other_pairs_Å": {"Fe–Zn": 3.37}, "lowest_mixture_of_other_formulas": [{"formula": "PdZn", "space_group": "P4/mmm", "share_of_atoms": 0.6, "formation_energy_eV_per_atom": -0.596, "structure_is_from": "the Materials Project"}, {"formula": "Pd5Zn3", "space_group": "Pbam", "share_of_atoms": 0.267, "formation_energy_eV_per_atom": -0.512, "structure_is_by_analogy": true}, {"formula": "Fe3Pd", "space_group": "P4/nmm", "share_of_atoms": 0.133, "formation_energy_eV_per_atom": -0.07, "structure_is_from": "our own calculations"}], "energy_above_that_mixture_meV_per_atom": 14}, "structure": {"cell": {"a": 2.878, "c": 16.827}, "sites": [["Fe", "1a", 0, 0, 0], ["Pd", "1d", 0.5, 0.5, 0.5], ["Pd", "2h", 0.5, 0.5, 0.1001], ["Pd", "2h", 0.5, 0.5, 0.3002], ["Zn", "2g", 0, 0, 0.2004], ["Zn", "2g", 0, 0, 0.4001]], "relaxed_in": "r²SCAN", "before_relaxation": {"source": "a calculated one from the Alexandria database", "space_group": "P4/mmm", "cell": {"a": 2.875, "c": 17.356}, "sites": [["Fe", "1a", 0, 0, 0], ["Pd", "1d", 0.5, 0.5, 0.5], ["Pd", "2h", 0.5, 0.5, 0.1006], ["Pd", "2h", 0.5, 0.5, 0.3003], ["Zn", "2g", 0, 0, 0.2002], ["Zn", "2g", 0, 0, 0.4001]]}}, "notes_on_the_results": {"notes": ["The magnetic order is undecided, since the lowest states are too close to rank with confidence.", "The magnetic order is in doubt, since the runs that ranked the orders may have filled the orbitals differently."]}, "run_times": {"relaxation_and_ground_state": ["The learned potential PET-OMat, first guess at the structure, which DFT may not use (10 atoms): 7 s on 4 vCPUs (Intel Xeon).", "r²SCAN single point, 5 runs (10 atoms): from 11 s (288 k-points, light settings) to 39 s (576 k-points, spin-polarised) on 4 vCPUs (AMD EPYC), summing to 1.8 min.", "r²SCAN single point, 7 runs (spin-polarised): from 11 s (20 atoms, 144 k-points, light settings) to 1.7 min (40 atoms, 108 k-points, light settings) on 16 vCPUs, summing to 4.2 min.", "r²SCAN relaxation, 3 runs (spin-polarised): from 17 s (10 atoms, 576 k-points, 5 steps) to 53 s (20 atoms, 288 k-points, 5 steps) on 16 vCPUs (AMD EPYC), summing to 89 s.", "r²SCAN single point, 2 runs (20 atoms, spin-polarised): 41 s (144 k-points, light settings) and 3.0 min (288 k-points) on 16 vCPUs (AMD EPYC).", "r²SCAN relaxation (20 atoms, 288 k-points, spin-polarised, 6 steps): 14 min on 16 vCPUs (AMD EPYC).", "r²SCAN single point with band energies (10 atoms, 576 k-points, bands at 175 k-points, spin-polarised): 27 s on 16 vCPUs (AMD EPYC).", "Together these used 6.5 vCPU-hours."]}}